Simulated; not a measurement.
{"formula": "Y2IrSe", "space_group": "R-3m", "property": "Mössbauer parameters", "of": {"nucleus": "193Ir"}, "method": {"name": "r²SCAN", "program": "dft", "known_error": "These runs use's own PAW data, which differ from the ground state's."}, "notes": ["Spin–orbit coupling is left out, which can move the gradients at and beside Ir. In our tests it moved some heavy elements' by next to nothing, and Bi's in Bi₂Se₃ by over half."], "values": {"sites": {"Ir": {"isomer_shift_mm_per_s": 3.26, "quadrupole_splitting_mm_per_s": 0.59, "Vzz_1e21_V_per_m2": 3.83, "asymmetry": 0, "Vzz_axis": "along c"}}}, "structure": {"cell": {"a": 3.994, "c": 20.897}, "sites": [["Y", "6c", 0, 0, 0.2582], ["Ir", "3a", 0, 0, 0], ["Se", "3b", 0, 0, 0.5]], "relaxed_in": "r²SCAN", "starting_structure": "a calculated one from the Alexandria database"}, "ground_state": {"method": "r²SCAN", "program": "dft", "energy_above_hull_meV_per_atom": 85, "magnetic_order": "none"}, "notes_on_the_results": {"notes": ["The parameters are for atoms at rest. Velocities are for the γ ray of 73 keV. The splitting has the sign of eQVzz, for the ground level's tabulated quadrupole moment Q of +751 mb (Stone, IAEA, INDC(NDS)-0833, 2021).", "By Löwdin's projections in the DFT code, Ir's d orbitals hold 8.34 electrons, and dxy + dx²−y² − (dxz + dyz)/2 − dz² is −0.02, with z along the axis of Vzz. These counts move charge from anions to cations, so they compare only between sites with like neighbours, and to about 0.03 electron. A positive imbalance makes Vzz more positive, but uneven p orbitals, which aren't counted, often outweigh it.", "The isomer shift is against Ir metal, from the density at the nucleus by a straight line that is fitted to the measured shifts of 7 sites. So few sites make the known error itself unsure, and five of them are complex ions, which we calculated in salts of our own choice."]}, "run_times": {"this_property": ["r²SCAN single point with electric field gradients (4 atoms, 10,976 k-points): 99 s on 4 vCPUs (Intel Xeon).", "r²SCAN single point with electric field gradients on a coarser k-mesh as a check (4 atoms, 4,624 k-points): 31 s on 4 vCPUs (Intel Xeon).", "r²SCAN single point (4 atoms, 2,704 k-points): 23 s on 4 vCPUs (AMD EPYC).", "Together these used 10 vCPU-minutes."]}}